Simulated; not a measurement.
{"formula": "CaTi2O5", "space_group": "Cmcm", "property": "electric field gradients and quadrupole couplings", "method": {"name": "r²SCAN", "program": "dft", "known_error": "In our tests on 74 crystals, 83 quadrupole couplings of various elements lay typically 10% from the measured ones, and within 25% four times in five, though small ones can be far off."}, "notes": ["The gradients are for atoms at rest. Vzz is the tensor's principal value of largest size. A coupling is the size of eQVzz/h, for the isotope's tabulated quadrupole moment Q (Stone, IAEA, INDC(NDS)-0833, 2021). A site's number counts its element's sites in the structure's order.", "The remaining notes are on the crystal's structure and ground state.", "In a wide-gap oxide of Ti, V, Nb, Ta, Mo or W, the gap in r²SCAN is typically 0 to 15% below the measured edge of absorption, by our tests."], "caution": "Some of these results are doubtful; see the notes after them.", "structure": {"cell": {"a": 3.769, "b": 11.017, "c": 11.428}, "sites": [["Ca", "4c", 0, 0.095, 0.25], ["Ti", "8f", 0, 0.2065, 0.5973], ["O", "4c", 0, 0.7126, 0.25], ["O", "8f", 0, 0.0567, 0.6201], ["O", "8f", 0, 0.2378, 0.0758]], "relaxed_in": "r²SCAN", "starting_structure": "a calculated one from the Materials Project"}, "values": {"sites": {"Ca": {"Vzz_1e21_V_per_m2": -3.01, "asymmetry": 0.72, "isotope": "43Ca", "quadrupole_coupling_size_MHz": 2.97, "highest_NQR_line_MHz": 0.6}, "Ti": {"Vzz_1e21_V_per_m2": 1.42, "asymmetry": 0.76, "Vzz_axis": "along a", "isotope": "49Ti", "quadrupole_coupling_size_MHz": 8.51, "highest_NQR_line_MHz": 1.71}, "O1": {"Vzz_1e21_V_per_m2": 2.13, "asymmetry": 0.69, "isotope": "17O", "quadrupole_coupling_size_MHz": 1.32, "highest_NQR_line_MHz": 0.367}, "O2": {"Vzz_1e21_V_per_m2": 1.06, "asymmetry": 0.27, "isotope": "17O", "quadrupole_coupling_size_MHz": 0.656, "highest_NQR_line_MHz": 0.194}, "O3": {"Vzz_1e21_V_per_m2": -2.32, "asymmetry": 0.84, "isotope": "17O", "quadrupole_coupling_size_MHz": 1.44, "highest_NQR_line_MHz": 0.391}}}, "ground_state": {"method": "r²SCAN", "program": "dft", "energy_above_hull_meV_per_atom": 108, "magnetic_order": "none"}, "notes_on_the_results": {"notes": ["Where the asymmetry is near 1, Vzz's sign and axis say little.", "The remaining notes are on the crystal's structure and ground state.", "The crystal lies 108 meV per atom above another structure of this formula, one built by analogy with a form of CaGe₂O₅, in space group Pbam."]}, "run_times": {"this_property": ["r²SCAN single point with electric field gradients (16 atoms, 180 k-points): 23 s on 4 vCPUs (AMD EPYC)."]}}